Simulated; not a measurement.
{"material": "β-In₀.₂₅Ga₁.₇₅O₃/β-Al₀.₂₅Ga₁.₇₅O₃ on β-Ga₂O₃(001)", "family": "junctions of β-Ga₂O₃'s alloys", "design": {"substrate": "beta-Ga2O3", "face": "001", "first": "beta-In0.25Ga1.75O3", "second": "beta-Al0.25Ga1.75O3"}, "junction": "β-In₀.₂₅Ga₁.₇₅O₃/β-Al₀.₂₅Ga₁.₇₅O₃ on β-Ga₂O₃(001)", "structure": "β-gallia", "substrate": "β-Ga₂O₃", "face": "(001)", "method": {"program": "dft", "version": "0.2.0 for most permittivities and relaxations of superlattices", "settings": "PAW at 520 eV. Each layer is relaxed in r²SCAN as a strained bulk crystal. Its band edges are those of a dielectric-dependent hybrid, which is PBE0 with its share of exact exchange set once to the inverse of the layer's electronic permittivity in r²SCAN. r²SCAN adds the shifts from a finer k-mesh and from spin–orbit coupling. The potentials at the atoms of an r²SCAN superlattice line up the two layers, whose middles are held while the interfaces relax, and the barriers are the mean of its two interfaces'."}, "check_against_measurements": {"summary": "The barrier for electrons was compared with 10 measured junctions of β-(Al,Ga)₂O₃ on β-Ga₂O₃ (Bhuiyan et al., 2020, 2021 and 2023; Wakabayashi et al., 2018), each a valence offset from photoemission plus measured gaps, with up to 52% Al, which was rounded to eighths. Its mean error was 0.07 eV in a value and 0.12 eV in a change between two junctions, but nine of the ten come from one laboratory and are uncertain by 0.15 to 0.2 eV, and four are on (100), which isn't offered here since its calculated value depends by up to 0.2 eV on where the alloy's cell is cut. The barrier for holes, on which the type of alignment rests, failed its check, and the face's effect, alloys with In or more Al, other substrates and the gaps are unchecked.", "properties": {"barrier for electrons": {"bar": "met", "least_change_taken_as_resolved": "0.2 eV"}}, "failed": {"barrier for holes": "an error in a change of 0.133 eV, against a bar of 0.06 and 0.125 for predicting no change"}}, "warnings": "An alloy is one small ordered cell, the interfaces are undoped, and the atoms don't vibrate. Whether a layer could be grown, or would relax its strain, separate or take another structure, is untested.", "definitions": "The barrier for electrons is the second layer's conduction edge less the first's, and that for holes is the first's valence edge less the second's. Of the four methods, the last is the result, and the only one that the check against measurements speaks of. The substrate only sets the lattice in the plane. Strain is positive under tension, against a lattice that in an alloy is interpolated linearly between calculated ones.", "barriers_from_the_first_layer_into_the_second_eV": {"r²SCAN": {"electrons": 0.322, "holes": -0.062}, "HSE06": {"electrons": 0.325, "holes": -0.056}, "dielectric-dependent hybrid": {"electrons": 0.361, "holes": 0.007}, "that hybrid with spin–orbit coupling": {"electrons": 0.361, "holes": 0.007}}, "calculated_alignment": "between straddling and staggered, as one barrier is under 0.1 eV", "layers": [{"material": "β-In₀.₂₅Ga₁.₇₅O₃", "is_an_ordered_model_of_an_alloy": true, "strains_along_the_cell_vectors_in_the_plane_percent": [-1.46, -1.52], "principal_strains_in_the_plane_percent": [-1.52, -1.46], "strain_along_the_growth_percent": 1.17, "mean_bonds_A": {"In–O": 2.132, "Ga–O": 1.998, "Ga–O in tetrahedra": 1.841}, "electronic_permittivity_r2scan": 3.8, "share_of_exact_exchange": 0.263, "orbitals_of_the_edges_r2scan": {"valence": {"O 2p": 0.981, "Ga 4p": 0.006, "Ga 3d": 0.006}, "conduction": {"O 2s": 0.312, "O 2p": 0.015, "In 5s": 0.109, "Ga 4s": 0.548, "Ga 4p": 0.015}}, "gap_eV": {"r²SCAN": 2.886, "HSE06": 4.015, "dielectric-dependent hybrid": 4.862, "that hybrid with spin–orbit coupling": 4.863}, "structure_before_relaxing_A": {"symbols": ["O", "O", "O", "O", "O", "O", "O", "O", "O", "O", "O", "O", "In", "Ga", "Ga", "Ga", "Ga", "Ga", "Ga", "Ga"], "cell": [[12.254, 0.0, 0.0], [0.0, 3.039, 0.0], [-1.362959, 0.0, 5.754953]], "positions": [[1.871985, 0.0, 0.633045], [7.998985, 1.5195, 0.633045], [5.727704, 0.0, 1.479023], [11.854704, 1.5195, 1.479023], [9.538445, 0.0, 2.514914], [3.411445, 1.5195, 2.514914], [1.352596, 0.0, 3.240038], [7.479596, 1.5195, 3.240038], [5.163338, 0.0, 4.27593], [-0.963662, 1.5195, 4.27593], [9.019057, 0.0, 5.121908], [2.892057, 1.5195, 5.121908], [7.659671, 0.0, 1.807055], [1.532671, 1.5195, 1.807055], [3.23137, 0.0, 3.947898], [9.35837, 1.5195, 3.947898], [10.871733, 0.0, 1.179765], [4.744733, 1.5195, 1.179765], [0.019308, 0.0, 4.575187], [6.146308, 1.5195, 4.575187]]}, "structure_after_relaxing_A": {"symbols": ["O", "O", "O", "O", "O", "O", "O", "O", "O", "O", "O", "O", "In", "Ga", "Ga", "Ga", "Ga", "Ga", "Ga", "Ga"], "cell": [[12.254, 0.0, 0.0], [0.0, 3.039, 0.0], [-1.348804, 0.0, 5.770142]], "positions": [[1.914232, -0.0, 0.655582], [8.081377, 1.5195, 0.494551], [5.555045, -0.0, 1.369079], [11.887179, 1.5195, 1.488186], [9.664921, 0.0, 2.616802], [3.373183, 1.5195, 2.511165], [1.341312, -0.0, 3.234414], [7.525289, 1.5195, 3.375339], [5.130381, -0.0, 4.235739], [-0.883006, 1.5195, 4.35643], [9.134903, -0.0, 5.192233], [2.839735, 1.5195, 5.059643], [7.617232, -0.0, 1.838399], [1.504669, 1.5195, 1.83345], [3.221014, 0.0, 3.899001], [9.467728, 1.5195, 4.037418], [10.899657, -0.0, 1.215373], [4.568241, 1.5195, 1.082777], [0.099043, -0.0, 4.63752], [6.109826, 1.5195, 4.568321]]}}, {"material": "β-Al₀.₂₅Ga₁.₇₅O₃", "is_an_ordered_model_of_an_alloy": true, "strains_along_the_cell_vectors_in_the_plane_percent": [0.46, 0.53], "principal_strains_in_the_plane_percent": [0.46, 0.53], "strain_along_the_growth_percent": -0.31, "mean_bonds_A": {"Al–O": 1.949, "Ga–O": 1.999, "Ga–O in tetrahedra": 1.846}, "electronic_permittivity_r2scan": 3.67, "share_of_exact_exchange": 0.272, "orbitals_of_the_edges_r2scan": {"valence": {"O 2p": 0.985, "Ga 4p": 0.006, "Ga 3d": 0.006}, "conduction": {"O 2s": 0.313, "O 2p": 0.026, "Al 3s": 0.04, "Ga 4s": 0.609, "Ga 4p": 0.011}}, "gap_eV": {"r²SCAN": 3.146, "HSE06": 4.284, "dielectric-dependent hybrid": 5.231, "that hybrid with spin–orbit coupling": 5.231}, "structure_before_relaxing_A": {"symbols": ["O", "O", "O", "O", "O", "O", "O", "O", "O", "O", "O", "O", "Al", "Ga", "Ga", "Ga", "Ga", "Ga", "Ga", "Ga"], "cell": [[12.254, 0.0, 0.0], [0.0, 3.039, 0.0], [-1.379751, 0.0, 5.600458]], "positions": [[1.870137, 0.0, 0.61605], [7.997137, 1.5195, 0.61605], [5.723388, 0.0, 1.439318], [11.850388, 1.5195, 1.439318], [9.531107, 0.0, 2.4474], [3.404107, 1.5195, 2.4474], [1.343142, 0.0, 3.153058], [7.470142, 1.5195, 3.153058], [5.150861, 0.0, 4.16114], [-0.976139, 1.5195, 4.16114], [9.004112, 0.0, 4.984407], [2.877112, 1.5195, 4.984407], [7.654398, 0.0, 1.758544], [1.527398, 1.5195, 1.758544], [3.219851, 0.0, 3.841914], [9.346851, 1.5195, 3.841914], [10.868291, 0.0, 1.148094], [4.741291, 1.5195, 1.148094], [0.005958, 0.0, 4.452364], [6.132958, 1.5195, 4.452364]]}, "structure_after_relaxing_A": {"symbols": ["O", "O", "O", "O", "O", "O", "O", "O", "O", "O", "O", "O", "Al", "Ga", "Ga", "Ga", "Ga", "Ga", "Ga", "Ga"], "cell": [[12.254, 0.0, 0.0], [0.0, 3.039, 0.0], [-1.396486, 0.0, 5.599711]], "positions": [[1.843575, 0.0, 0.601526], [7.944416, 1.5195, 0.662049], [5.793474, 0.0, 1.457774], [11.838712, 1.5195, 1.433347], [9.459689, 0.0, 2.403429], [3.411451, 1.5195, 2.442727], [1.345476, 0.0, 3.159349], [7.452186, 1.5195, 3.119068], [5.154377, -0.0, 4.171498], [-1.017407, 1.5195, 4.142018], [8.970772, 0.0, 4.974599], [2.899218, 1.5195, 5.010889], [7.633197, -0.0, 1.765073], [1.512568, 1.5195, 1.756513], [3.24458, 0.0, 3.853358], [9.325012, 1.5195, 3.817096], [10.842099, -0.0, 1.146138], [4.790543, 1.5195, 1.178612], [-0.018542, 0.0, 4.432052], [6.149741, 1.5195, 4.47]]}}], "superlattice": {"thicknesses_A": {"β-Al₀.₂₅Ga₁.₇₅O₃": 14.0, "β-In₀.₂₅Ga₁.₇₅O₃": 14.4}, "atoms_held": [1, 4, 7, 10, 13, 16, 19, 21, 23, 25, 26, 28, 31, 34, 37, 39, 41, 44, 46, 48, 51, 53, 54, 56, 58, 60, 63, 66, 69, 72, 75, 78, 80, 82, 85, 88, 91, 93, 95, 98], "structure_before_relaxing_A": {"symbols": ["O", "O", "O", "O", "O", "O", "O", "O", "O", "O", "O", "O", "O", "O", "O", "O", "O", "O", "O", "O", "O", "O", "O", "O", "O", "O", "O", "O", "O", "O", "Al", "Al", "Al", "Ga", "Ga", "Ga", "Ga", "Ga", "Ga", "Ga", "Ga", "Ga", "Ga", "Ga", "Ga", "Ga", "Ga", "Ga", "Ga", "Ga", "O", "O", "O", "O", "O", "O", "O", "O", "O", "O", "O", "O", "O", "O", "O", "O", "O", "O", "O", "O", "O", "O", "O", "O", "O", "O", "O", "O", "O", "O", "In", "In", "Ga", "Ga", "Ga", "Ga", "Ga", "Ga", "Ga", "Ga", "Ga", "Ga", "Ga", "Ga", "Ga", "Ga", "Ga", "Ga", "Ga", "Ga"], "cell": [[12.254, 0.0, 0.0], [0.0, 3.039, 0.0], [5.390775, 0.0, 28.424632]], "positions": [[1.843575, 0.0, 0.601526], [12.701089, 0.0, 6.201237], [11.304603, 0.0, 11.800948], [7.944416, 1.5195, 0.662049], [6.54793, 1.5195, 6.26176], [5.151444, 1.5195, 11.861471], [5.793474, 0.0, 1.457774], [4.396988, 0.0, 7.057485], [3.000502, 0.0, 12.657196], [11.838712, 1.5195, 1.433347], [10.442226, 1.5195, 7.033058], [9.04574, 1.5195, 12.632769], [9.459689, 0.0, 2.403429], [8.063203, 0.0, 8.00314], [6.666717, 0.0, 13.602851], [3.411451, 1.5195, 2.442727], [2.014965, 1.5195, 8.042438], [12.872479, 1.5195, 13.642149], [1.345476, 0.0, 3.159349], [12.20299, 0.0, 8.75906], [7.452186, 1.5195, 3.119068], [6.0557, 1.5195, 8.718779], [5.154377, 0.0, 4.171498], [3.757891, 0.0, 9.771209], [11.236593, 1.5195, 4.142018], [9.840107, 1.5195, 9.741729], [8.970772, 0.0, 4.974599], [7.574286, 0.0, 10.57431], [2.899218, 1.5195, 5.010889], [13.756732, 1.5195, 10.6106], [7.633197, 0.0, 1.765073], [6.236711, 0.0, 7.364784], [4.840225, 0.0, 12.964495], [1.512568, 1.5195, 1.756513], [12.370082, 1.5195, 7.356224], [10.973596, 1.5195, 12.955935], [3.24458, 0.0, 3.853358], [1.848094, 0.0, 9.453069], [9.325012, 1.5195, 3.817096], [7.928526, 1.5195, 9.416807], [10.842099, 0.0, 1.146138], [9.445613, 0.0, 6.745849], [8.049127, 0.0, 12.34556], [4.790543, 1.5195, 1.178612], [3.394057, 1.5195, 6.778323], [14.251571, 1.5195, 12.378034], [12.235458, 0.0, 4.432052], [10.838972, 0.0, 10.031763], [6.149741, 1.5195, 4.47], [4.753255, 1.5195, 10.069711], [10.002615, 0.0, 17.53993], [8.653811, 0.0, 23.310072], [3.91576, 1.5195, 17.378899], [14.820956, 1.5195, 23.149041], [13.643428, 0.0, 18.253427], [12.294624, 0.0, 24.023569], [7.721562, 1.5195, 18.372534], [6.372758, 1.5195, 24.142676], [5.499304, 0.0, 19.50115], [16.4045, 0.0, 25.271292], [11.461566, 1.5195, 19.395513], [10.112762, 1.5195, 25.165655], [10.778499, 0.0, 14.34862], [9.429695, 0.0, 20.118762], [8.080891, 0.0, 25.888904], [4.708476, 1.5195, 14.489545], [15.613672, 1.5195, 20.259687], [14.264868, 1.5195, 26.029829], [14.567568, 0.0, 15.349945], [13.218764, 0.0, 21.120087], [11.86996, 0.0, 26.890229], [8.554181, 1.5195, 15.470636], [7.205377, 1.5195, 21.240778], [5.856573, 1.5195, 27.01092], [6.31809, 0.0, 16.306439], [4.969286, 0.0, 22.076581], [15.874482, 0.0, 27.846723], [12.276922, 1.5195, 16.173849], [10.928118, 1.5195, 21.943991], [9.579314, 1.5195, 27.714133], [15.705615, 0.0, 18.722747], [14.356811, 0.0, 24.492889], [9.593052, 1.5195, 18.717798], [8.244248, 1.5195, 24.48794], [12.658201, 0.0, 15.013207], [11.309397, 0.0, 20.783349], [9.960593, 0.0, 26.553491], [6.650915, 1.5195, 15.151624], [5.302111, 1.5195, 20.921766], [16.207307, 1.5195, 26.691908], [6.73404, 0.0, 18.099721], [5.385236, 0.0, 23.869863], [12.656624, 1.5195, 17.967125], [11.30782, 1.5195, 23.737267], [9.53623, 0.0, 15.751726], [8.187426, 0.0, 21.521868], [6.838622, 0.0, 27.29201], [3.293013, 1.5195, 15.682527], [14.198209, 1.5195, 21.452669], [12.849405, 1.5195, 27.222811]]}, "structure_after_relaxing_A": {"symbols": ["O", "O", "O", "O", "O", "O", "O", "O", "O", "O", "O", "O", "O", "O", "O", "O", "O", "O", "O", "O", "O", "O", "O", "O", "O", "O", "O", "O", "O", "O", "Al", "Al", "Al", "Ga", "Ga", "Ga", "Ga", "Ga", "Ga", "Ga", "Ga", "Ga", "Ga", "Ga", "Ga", "Ga", "Ga", "Ga", "Ga", "Ga", "O", "O", "O", "O", "O", "O", "O", "O", "O", "O", "O", "O", "O", "O", "O", "O", "O", "O", "O", "O", "O", "O", "O", "O", "O", "O", "O", "O", "O", "O", "In", "In", "Ga", "Ga", "Ga", "Ga", "Ga", "Ga", "Ga", "Ga", "Ga", "Ga", "Ga", "Ga", "Ga", "Ga", "Ga", "Ga", "Ga", "Ga"], "cell": [[12.254, 0.0, 0.0], [0.0, 3.039, 0.0], [5.390775, 0.0, 28.424632]], "positions": [[1.87279, 0.0, 0.597109], [12.701089, 0.0, 6.201237], [11.292621, -0.0, 11.812648], [7.913401, 1.5195, 0.657784], [6.54793, 1.5195, 6.26176], [5.173958, 1.5195, 11.880996], [5.774816, -0.0, 1.417699], [4.396988, 0.0, 7.057485], [3.02197, 0.0, 12.687478], [11.852633, 1.5195, 1.447351], [10.442226, 1.5195, 7.033058], [9.033515, 1.5195, 12.649647], [9.453957, -0.0, 2.393247], [8.063203, 0.0, 8.00314], [6.691236, -0.0, 13.666627], [3.41731, 1.5195, 2.433235], [2.014965, 1.5195, 8.042438], [12.877659, 1.5195, 13.642089], [1.349771, 0.0, 3.159684], [12.20299, 0.0, 8.75906], [7.445668, 1.5195, 3.112456], [6.0557, 1.5195, 8.718779], [5.157927, 0.0, 4.163334], [3.757891, 0.0, 9.771209], [11.234269, 1.5195, 4.141305], [9.840107, 1.5195, 9.741729], [8.970772, 0.0, 4.974599], [7.57654, -0.0, 10.584312], [2.899218, 1.5195, 5.010889], [13.769431, 1.5195, 10.61913], [7.615322, -0.0, 1.766085], [6.236711, 0.0, 7.364784], [4.875499, 0.0, 13.001861], [1.523447, 1.5195, 1.751397], [12.370082, 1.5195, 7.356224], [10.95334, 1.5195, 12.973155], [3.246842, 0.0, 3.849988], [1.848094, 0.0, 9.453069], [9.324225, 1.5195, 3.813877], [7.928526, 1.5195, 9.416807], [10.858019, 0.0, 1.153285], [9.445613, 0.0, 6.745849], [8.040693, -0.0, 12.367393], [4.765536, 1.5195, 1.132539], [3.394057, 1.5195, 6.778323], [14.267894, 1.5195, 12.386945], [12.235458, 0.0, 4.432052], [10.837668, -0.0, 10.040936], [6.149741, 1.5195, 4.47], [4.758376, 1.5195, 10.085308], [9.977081, -0.0, 17.526259], [8.653811, 0.0, 23.310072], [3.939833, 1.5195, 17.370507], [14.820956, 1.5195, 23.149041], [13.643428, 0.0, 18.253427], [12.289131, -0.0, 24.013103], [7.721562, 1.5195, 18.372534], [6.380594, 1.5195, 24.15653], [5.499304, 0.0, 19.50115], [16.388029, -0.0, 25.249288], [11.461566, 1.5195, 19.395513], [10.125534, 1.5195, 25.18253], [10.795794, 0.0, 14.368874], [9.429695, 0.0, 20.118762], [8.110057, 0.0, 25.911429], [4.695698, 1.5195, 14.353069], [15.613672, 1.5195, 20.259687], [14.24983, 1.5195, 26.046353], [14.590202, 0.0, 15.403544], [13.218764, 0.0, 21.120087], [11.921017, 0.0, 26.903262], [8.508012, 1.5195, 15.43002], [7.205377, 1.5195, 21.240778], [5.822662, 1.5195, 26.974209], [6.285246, -0.0, 16.283506], [4.969286, 0.0, 22.076581], [15.815833, -0.0, 27.801678], [12.276709, 1.5195, 16.183773], [10.928118, 1.5195, 21.943991], [9.685144, 1.5195, 27.773446], [15.705615, 0.0, 18.722747], [14.33349, -0.0, 24.496373], [9.593052, 1.5195, 18.717798], [8.263025, 1.5195, 24.494709], [12.687291, 0.0, 15.040796], [11.309397, 0.0, 20.783349], [10.003406, 0.0, 26.590414], [6.582701, 1.5195, 15.111714], [5.302111, 1.5195, 20.921766], [16.179946, 1.5195, 26.650828], [6.726308, -0.0, 18.084065], [5.385236, 0.0, 23.869863], [12.663613, 1.5195, 17.970195], [11.30782, 1.5195, 23.737267], [9.503443, -0.0, 15.738147], [8.187426, 0.0, 21.521868], [6.808, -0.0, 27.243796], [3.350836, 1.5195, 15.647509], [14.198209, 1.5195, 21.452669], [12.876909, 1.5195, 27.308068]]}}, "run_times": ["r²SCAN relaxation of a strained layer in the DFT code (20 atoms): 48 s on 16 vCPUs (AMD EPYC).", "r²SCAN bands and permittivity of a strained layer in the DFT code (20 atoms): 403 s on 16 vCPUs (AMD EPYC).", "r²SCAN, HSE06, dielectric-dependent hybrid and spin–orbit levels of a strained layer in the DFT code (20 atoms): 144 s on 16 vCPUs (Intel Xeon).", "r²SCAN relaxation of a strained layer in the DFT code (20 atoms): 27 s on 16 vCPUs (AMD EPYC).", "r²SCAN bands and permittivity of a strained layer in the DFT code (20 atoms): 83 s on 16 vCPUs (AMD EPYC).", "r²SCAN, HSE06, dielectric-dependent hybrid and spin–orbit levels of a strained layer in the DFT code (20 atoms): 134 s on 16 vCPUs (Intel Xeon).", "r²SCAN relaxation of the superlattice (100 atoms): 128 s on 16 vCPUs (AMD EPYC)."]}